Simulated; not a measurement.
{"formula": "KAsBr4", "space_group": "C2/c", "property": "refractive index and optical absorption", "method": {"name": "r²SCAN+rVV10 by independent particles, moved to HSE06's gap, without excitons, local fields, phonons or spin–orbit coupling", "program": "dft", "known_error": "In our tests on 54 crystals with direct gaps over 1.2 eV, it missed the refractive index measured below the gap by 3% on average, while Abbe numbers were about a quarter too high, and absorption near the edge was often only half the measured."}, "notes": ["Local fields, which are strong in a molecule or a molecular ion, would lower the index most along its bonds, and can halve the birefringence.", "The onsets share the error of HSE06's gap. In our tests on 150 semiconductors to which it gave 1 to 4 eV, HSE06 missed the measured gap by 0.3 eV on average, and was up to about 1 eV too narrow in ionic ones.", "Coordinates of k are in the reciprocal axes of the conventional cell.", "The remaining notes are on the crystal's structure and ground state.", "The gap of a halide in r²SCAN+rVV10 is typically 25 to 35% too narrow, by our tests."], "caution": "Some of these results are doubtful; see the notes after them.", "structure": {"cell": {"a": 9.183, "b": 14.693, "c": 6.763, "beta": 122.26}, "sites": [["K", "4e", 0, 0.1131, 0.25], ["As", "4e", 0, 0.5845, 0.25], ["Br", "8f", 0.1539, 0.2994, 0.6775], ["Br", "8f", 0.2325, 0.4438, 0.2027]], "relaxed_in": "r²SCAN+rVV10", "starting_structure": "a calculated one from the Alexandria database"}, "values": {"refractive_index_at_long_wavelengths": 2.13, "electronic_permittivity": 4.53, "refractive_index_at_589_nm": 2.26, "refractive_index_at_589_nm_by_polarisation": {"along b": 2.2, "at 3° from a": 2.22, "nearly perpendicular to the ab plane": 2.36}, "birefringence_at_long_wavelengths": 0.122, "birefringence_at_589_nm": 0.162, "abbe_number": 11, "onset_of_direct_absorption_at_1_per_μm_eV": 3.56, "onset_above_band_gap_eV": 0.01, "onset_of_direct_absorption_at_10_per_μm_eV": 3.73, "direct_absorption_at_589_nm_per_μm": 0, "efficiency_of_an_ideal_solar_cell_0.5_μm_thick_by_direct_absorption_percent": 1.0}, "ground_state": {"method": "r²SCAN+rVV10", "program": "dft", "energy_above_hull_meV_per_atom": 33, "magnetic_order": "none"}, "notes_on_the_results": {"notes": ["Every transition is moved up by 0.54 eV, which makes the least direct gap 3.56 eV, as in HSE06. That is also its band gap, to within 0.02 eV.", "The transition across r²SCAN+rVV10's least direct gap, at a point near k = (0.18, 1, 0.12), is allowed: its Kane energy 2|p|²/m is 1.29 eV, as a mean over polarisations.", "Some polarisation reaches 1 per μm at 3.56 eV, and at 3.68 eV all of them do, a spread of 0.12 eV. The first polarisation lies nearly perpendicular to the bc plane and the last at 12° from c, 81° apart.", "Up to 11 eV, the mean ε₂, smoothed by 0.1 eV, has peaks of 8.0 at 4.5 eV and 4.1 at 10.0 eV.", "Spin–orbit coupling, which is left out, narrows the band gap by 0.06 eV, and may move the onsets by as much.", "The remaining notes are on the crystal's structure and ground state.", "The crystal's strongest bonds, judged by their lengths, formed layers before its relaxation, and now form a three-dimensional network."]}, "run_times": {"this_property": ["HSE06 single point with band energies (12 atoms, 16 k-points, bands at 6 k-points): 11 s on 16 vCPUs (AMD EPYC).", "r²SCAN+rVV10 single point with independent-particle optics (12 atoms, 40 k-points, 119 bands, k·p interpolation between the k-points): 98 s on 4 vCPUs (Intel Xeon).", "r²SCAN+rVV10 single point with independent-particle optics (12 atoms, 40 k-points, 1 k-point for the optics, 28 empty bands): 55 s on 4 vCPUs (Intel Xeon).", "Together these used 13 vCPU-minutes."]}}